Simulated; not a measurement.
{"formula": "FeGa2Se4", "space_group": "P-42m", "property": "band gap and magnetic moments under pressure", "method": {"name": "r²SCAN, from cells of slightly less and more volume with the shape and atoms relaxed, at 0 K", "program": "dft", "known_error": "In our tests of r²SCAN on nine mostly stiff crystals without moments, the gap's dE/d ln V was on average 1.0 eV from the measured one and its dE/dP 7 meV per GPa, though a soft crystal's error per GPa can be many times that, and those tests say nothing of a magnet's slopes."}, "notes": ["The remaining notes are on the crystal's structure and ground state.", "r²SCAN can choose the wrong magnetic order, or give one to a crystal that really has none."], "caution": "The crystal's structure or ground state is in some doubt; see the notes after the results.", "values": {"gap_slope_with_pressure_meV_per_GPa": 22.9, "gap_slope_with_log_volume_eV": -1.08, "least_direct_gap_slope_with_log_volume_eV": -2.26, "log_moment_slope_with_log_volume": 0.09, "hydrostatic_bulk_modulus_GPa": 47.2}, "structure": {"cell": {"a": 5.442, "c": 5.73}, "sites": [["Fe", "1a", 0, 0, 0], ["Ga", "2f", 0.5, 0, 0.5], ["Se", "4n", 0.2619, 0.2619, 0.2418]], "relaxed_in": "r²SCAN", "starting_structure": "a calculated one from the Materials Project"}, "ground_state": {"method": "r²SCAN", "program": "dft", "energy_above_hull_meV_per_atom": 3, "band_gap_eV": 0.61, "magnetic_order": "antiferromagnetic"}, "notes_on_the_results": {"notes": ["With 2% less and more volume (steps of 0.02 in ln V), and the shape and atoms relaxed, in the same magnetic order, the pressure changes by +0.98 and −0.90 GPa, which is a bulk modulus of 47.2 GPa. Each 1% of volume changes a by 0.30% and c by 0.40%.", "The r²SCAN gap changes by +20 meV when squeezed and by −23 meV when stretched, so dE/d ln V is −1.08 eV and dE/dP is 22.9 meV per GPa.", "The least direct gap changes by +44 meV when squeezed and by −46 meV when stretched, so its dE/d ln V is −2.26 eV and its dE/dP is 47.9 meV per GPa.", "The integral of the spin density's size, which is 0.56 μB per atom, changes by −0.19% when squeezed and by +0.17% when stretched, so d ln m/d ln V is 0.09.", "The remaining notes are on the crystal's structure and ground state.", "Without a U, the gap in r²SCAN of a compound with moments on an open d shell can be several times too narrow."]}, "run_times": {"this_property": ["r²SCAN relaxation in a fixed cell, 6 runs (14 atoms, 128 k-points, spin-polarised): from 18 s (1 step) to 33 s (3 steps) on 16 vCPUs (AMD EPYC), summing to 2.8 min.", "r²SCAN single point with band energies, 3 runs (14 atoms, 128 k-points, bands at 38 k-points, spin-polarised): 23 to 28 s each on 16 vCPUs (AMD EPYC), summing to 78 s.", "Together these used 65 vCPU-minutes."]}}